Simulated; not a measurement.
{"formula": "CuInW2O8", "space_group": "C2/c", "property": "point defect", "of": {"defect": "In on Cu's site"}, "method": {"name": "r²SCAN supercell at one k-point, searched from several starting structures in PBEsol, relaxed in VASP, given its energies by single points in our DFT code, corrected for its size, and set against HSE06's band edges", "program": "VASP 6.6.1 for the supercells' structures, with our DFT code for their energies, our DFT code for the band edges and the permittivity, and pydefect 0.10.1 for the correction", "known_error": "This sort of defect wasn't checked systematically, but donors' levels deeper than 0.1 eV were 0.4 eV from measured ones on average, and anion vacancies' 0.6 eV; formation energies were 0.5 eV off for Schottky and Frenkel pairs, nearly all in halides, and a like calculation of neutral oxygen vacancies was 0.8 eV off. All those tests but the oxygen vacancies' had VASP's energies for the supercells, and not our DFT code's. The cells weren't relaxed again in our DFT code, which would usually change the energies only slightly."}, "notes": ["Charges from +2 to 0 were calculated, in a supercell of 96 atoms whose images lie 9.9 Å apart. There, at one mean-value k-point, away from Γ, VASP relaxed ten defect structures with PBEsol, and then, with r²SCAN, the best at each charge that the defect held. A relaxation stops, often at its first step in the second functional, once it is predicted to gain under 4 meV more in the first or 8 meV in the second, and that gain is counted. One that runs out of steps may have up to 50 meV left. The size correction (after Kumagai and Oba) uses a static permittivity of 14 to 22 by axis.", "Only the nearest neighbours are listed, so longer bonds may be left out.", "The remaining notes are on the crystal's structure and ground state.", "r²SCAN puts Cu's and Ag's filled d levels too high, so such a compound's gap is typically 0.8 to 1.5 eV too narrow, and can close."], "caution": "Some of these results are doubtful; see the notes after them.", "values": {"host_band_gap_eV": 1.68, "stable_charges": [2, 1], "further_charges_may_be_stable": true, "transition_levels": [{"charges": "+2/+1", "above_valence_band_eV": null, "below_conduction_band_eV": null}], "formation_energy_with_fermi_level_at_valence_band_top_eV": {"+2": -0.65, "+1": null}, "formation_energy_with_fermi_level_in_mid_gap_eV": 1.03, "growth_for_these_energies": {"favours_the_defect": "most", "chemical_potentials_from_elements_at_0_K_eV": {"In": -2.03, "Cu": 0.0}, "in_equilibrium_with": ["elemental Cu", "solid WO₃ from the Materials Project", "solid In₂WO₆ (structure by analogy)"]}, "opposite_growth": {"chemical_potentials_from_elements_at_0_K_eV": {"In": -2.61, "Cu": -0.19}, "in_equilibrium_with": ["solid CuO from the Materials Project", "solid WO₃ from the Materials Project"], "adds_to_formation_energy_eV": 0.39}, "unpaired_electrons": {"+2": 0, "+1": 1}}, "structure": {"cell": {"a": 9.583, "b": 11.667, "c": 4.97, "beta": 91.46}, "sites": [["Cu", "4e", 0, 0.1554, 0.25], ["In", "4e", 0, 0.6619, 0.25], ["W", "8f", 0.2412, 0.0883, 0.7474], ["O", "8f", 0.1187, 0.1877, 0.5963], ["O", "8f", 0.1292, 0.3178, 0.1024], ["O", "8f", 0.1454, 0.4474, 0.5618], ["O", "8f", 0.1419, 0.0502, 0.0563]], "relaxed_in": "r²SCAN", "starting_structure": "a measured one from the Crystallography Open Database"}, "ground_state": {"method": "r²SCAN", "program": "our DFT code", "energy_above_hull_meV_per_atom": 0, "magnetic_order": "none"}, "notes_on_the_results": {"notes": ["Aligned by the mean electrostatic potential, HSE06's valence-band top lies 0.67 eV below r²SCAN's, and its conduction-band bottom 0.21 eV above r²SCAN's, whose gap is 0.80 eV with the supercell's settings. These values leave out spin–orbit coupling, which hardly changes the ground state's gap. Unless it is said below, a deep level stays put while those edges move, so its depth changes by that edge's shift.", "The formation energies and levels are from single points in our DFT code with r²SCAN, at the same k-point, on the structures that VASP relaxed: the perfect cell's and the defect's at charges of +2, +1 and 0, and also as the trapped electron distorts it. The elements' energies are our DFT code's too, as the chemical potentials are. The structures, the spins, the orbitals that decide which states count, the band masses and the relaxation that follows a capture are VASP's. So are r²SCAN's own gap and band edges above.", "It isn't known whether the defect can turn negative.", "At a charge of +2, it has 6 O at 2.12 to 2.25 Å, where Cu had 6 O at 2.07 to 2.39 Å. At a charge of +1 the defect has the localised electron. 42% of its orbital is on one W. The W's 6 bonds to O, of 1.79 to 2.11 Å, lengthen by between 0.01 and 0.05 Å.", "The following capture's numbers are only for information, and aren't settled, since the energy of one of its two charges isn't. At a charge of +1 the defect can capture a hole from the valence-band top, which frees 1.30 eV. The atoms then move, by 1.3 amu^½ Å in mass-weighted distance, and give 0.32 eV to phonons, so the emission peaks at 0.98 eV. Of that relaxation, 0.16 eV is the correction for the cell's size, mostly for the ions' polarisation beyond it. The motion and its forces are only those within the cell. By the forces that set off that motion, the phonons' mean energy is 70 meV, and so the Huang–Rhys factor is 4.6. That makes the band 0.35 eV wide at half its height in the cold, and 0.38 eV at 300 K. The two states' parabolas cross 0.74 eV up, which is the classical barrier to capture without light. Any error in HSE06's gap passes into these energies.", "These further numbers aren't settled. By r²SCAN's own states, at +2, +1 and 0, without the trapped one, (+1/0) lies 0.01 eV inside the conduction band. A carrier in a wide orbital is counted from its band edge there, and moves with it from r²SCAN to HSE06. The energy of so spread an electron depends on the cell. At its one k-point, the perfect crystal's lowest empty level lies 0.07 eV above the conduction-band bottom.", "At a charge of +1 the electron is loosely trapped. In our tests such ones came out up to 1.1 eV deeper than in HSE06, so that charge's energy and levels aren't settled. Whether a charge more negative than +1 is stable isn't known, since that turns on an energy that this method can't give.", "These numbers aren't settled, and are only for information. With the Fermi level at the valence-band top, the formation energy came out at 0.65 eV at a charge of +1 and 2.26 eV or less at 0. A bound isn't a run's energy, but that of the next charge with a weakly bound carrier added. A localised carrier's energy is from an orbital of the distorted cell without it, and moves with its band edge from r²SCAN to HSE06. Counted from the valence-band top, the runs put the level (+2/+1) at 1.30 eV.", "O₂ is taken as no richer than at 1000 K and 1 bar, and all else is at 0 K. With the Fermi level less than 0.33 eV above the valence-band top its energy is below zero, so it would form until it had pushed the Fermi level back."]}, "run_times": {"this_property": ["Our DFT code, r²SCAN single point (24 atoms, 36 k-points): 14 s on 4 vCPUs (AMD EPYC).", "Our DFT code, HSE06 single point with band energies (24 atoms, 54 k-points, bands at 4 k-points): 4.3 min on 16 vCPUs (AMD EPYC).", "Our DFT code, r²SCAN single point with band energies (24 atoms, 90 k-points, bands at 4 k-points): 10 s on 16 vCPUs (AMD EPYC).", "Our DFT code, r²SCAN DFPT Γ-point phonons, permittivity and Born charges with their ground state (24 atoms, 80 k-points, further k-points of its own for the field's response): 4.9 min on 16 vCPUs (AMD EPYC).", "pydefect, finite-size charge corrections, 20 runs: 2 to 4 s each on 4 vCPUs, summing to 48 s.", "Our DFT code, r²SCAN single point, 5 runs (96 atoms, 1 k-point): from 32 s to 89 s (spin-polarised, charged cell) on 4 vCPUs (Intel Xeon), summing to 5.3 min.", "Our DFT code, r²SCAN single point with band energies (24 atoms, 90 k-points, bands at 14 k-points): 28 s on 4 vCPUs (Intel Xeon).", "Its runs, timed or not, include those on the perfect crystal, and any on an element, but not those behind its hull of competing phases."]}}